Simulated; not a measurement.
{"property": "migration barrier of a dopant or an impurity", "host": "CaF2", "host_structure": "fluorite-type", "guest": "Si", "defect": "interstitial Si", "charge": 4, "unpaired_electrons": 0, "choice_of_charge": "A rough first look in r²SCAN tried the charges +4, +2 and 0. This one was taken as the lowest of those over part of the gap. It needn't be the stable one at a given Fermi level.", "definition": "The highest point of the lowest path that was found on which the guest can travel without end in at least one direction, counted from the defect's lowest form (a form is a relaxed local minimum), at a fixed charge and spin. As for diffusion in equilibrium, the path needn't pass through that form, though a guest that starts there has to get out of it first. The guest may take a host atom's site while that atom stays beside it (within 3.3 Å for the lowest form, unless the path has a lower one, and about 4.7 Å on the way, or 0.3 Å more in the larger cell). It leaves out the energy to form the defect, and any trapping at others.", "method": "Plane-wave PAW DFT in our DFT code, on the host's r²SCAN lattice, with the supercell fixed and all atoms free. Forms were relaxed from many starts and joined by climbing-image elastic bands, in r²SCAN at 420 eV, in 81 sites with one mean-value k-point. The search then went on from its low forms and hops in 324 sites with the Γ point. In all it took 289 relaxations and 252 bands in r²SCAN. r²SCAN's barrier is from single points on the deciding structures, at 520 eV with one mean-value k-point. HSE06's adds to each of those the change from r²SCAN to HSE06 in the 81-site cell, where both relaxed the forms and the bands. HSE06 had no search of its own. The barrier has no spin polarisation. Single points at 420 eV, with the searches' k-points, then tested the lowest form and the highest saddle against r²SCAN's triplet and, if that lay under 2.5 eV above, against a start with opposite spins. Warnings about magnetism can come from those. A charged cell has a uniform background, and no correction, which would nearly cancel in a barrier. There is no zero-point, thermal, spin–orbit or added dispersion term.", "known_errors": "Against measured barriers of interstitials, r²SCAN missed 13 in covalent semiconductors, mostly silicon, by 0.11 eV on average (at worst 0.75 too low); 5 of H, Li and He in TiO₂, SnO₂ and In₂O₃ by 0.42 eV on average (at worst 1.15 too low); and 10 loosely measured ones, most in nitrides, by 0.43 eV on average (at worst 1.15 too low). HSE06 did about as well. None was of a halogen or in HfO₂, ZrO₂ or Al₂O₃, and a measured barrier can include trapping or be along a harder direction. The search can miss a lower form or path. A second one, with other random starts and twice the effort, moved 3 of 97 barriers by over 0.1 eV. VASP, on the same structures, came within 0.02 eV of 18 r²SCAN barriers of closed-shell defects in hosts with a gap, on average, and 0.11 at worst.", "doubts": ["Some of these results are doubtful; see the notes after them."], "migration_barrier_eV": {"r2SCAN": 1.82, "HSE06": 1.78}, "r2SCAN_barrier_is_for_travel": "in all three dimensions", "directions": {"about": "These are r²SCAN's as relaxed, and those by extent count from form A. Directions and planes are in the conventional cell, and stand for their equivalents, which together may span more dimensions than one path does. All but the lowest had a lighter search, and so are upper bounds.", "r2SCAN_barriers_by_extent_of_travel_eV": {}}, "path": {"about": "Structures and energies here are r²SCAN's as relaxed, before the final single points, and energies count from form A. A letter stands for all of a form's copies by symmetry, and a hop may be taken either way. Up to five of the lowest forms are listed, with those on the path. Other atoms than those named may lie well off their sites.", "forms": {"A": {"r2SCAN_energy_eV": 0.0, "is": "Si 0.8 Å from a site of Ca, with a displaced Ca atom 3.2 Å from it. Nearest to the guest are 6 F at 1.68 to 1.71 Å."}, "B": {"r2SCAN_energy_eV": 0.44, "is": "Si between the sites, with a displaced Ca atom 3.7 Å from it. Nearest to the guest are 6 F at 1.63 to 1.74 Å."}, "C": {"r2SCAN_energy_eV": 0.71, "is": "Si 0.9 Å from a site of Ca, with a displaced Ca atom 3.2 Å from it. Nearest to the guest are 6 F at 1.64 to 1.74 Å."}, "D": {"r2SCAN_energy_eV": 0.75, "is": "Si 0.9 Å from a site of Ca, with a displaced Ca atom 3.2 Å from it. Nearest to the guest are 6 F at 1.64 to 1.74 Å."}, "E": {"r2SCAN_energy_eV": 0.97, "is": "Si between the sites, with a displaced Ca atom 3.3 Å from it. Nearest to the guest are 6 F at 1.65 to 1.73 Å."}, "F": {"r2SCAN_energy_eV": 0.97, "is": "Si between the sites. Nearest to the guest are 6 F at 1.65 to 1.72 Å."}, "G": {"r2SCAN_energy_eV": 1.1, "is": "Si 0.9 Å from a site of Ca, with a displaced Ca atom 3.1 Å from it. Nearest to the guest are 6 F at 1.65 to 1.73 Å."}}, "hops": [{"hop": 1, "between": ["A", "G"], "largest_moves": "Ca by 3.1 Å, F by 1.4 Å and Si by 0.5 Å", "r2SCAN_energies_along_it_eV": [0.0, 0.42, 0.63, 0.84, 1.18, 1.72, 1.82, 1.64, 1.26, 1.1], "is_the_highest": true}, {"hop": 2, "between": ["G", "A"], "largest_moves": "F by 2.4 Å, F by 2.2 Å, F by 1.8 Å, F by 1.5 Å, F by 1.4 Å, F by 1.3 Å and Si by 0.6 Å", "r2SCAN_energies_along_it_eV": [1.1, 1.14, 1.19, 1.0, 0.58, 0.43, 0.33, 0.18, 0.01, 0.0]}, {"hop": 3, "between": ["B", "A"], "largest_moves": "F by 1.8 Å, F by 1.6 Å, F by 1.2 Å and Si by 0.4 Å", "r2SCAN_energies_along_it_eV": [0.44, 0.88, 1.1, 1.0, 0.89, 0.55, 0.01, 0.0]}, {"hop": 4, "between": ["B", "B"], "largest_moves": "F by 2.7 Å, Ca by 2.2 Å, Ca by 2.2 Å, F by 2.2 Å, F by 2.2 Å and Si by 1.9 Å", "r2SCAN_energies_along_it_eV": [0.44, 1.0, 1.63, 1.6, 0.59, 0.44], "is_estimated_from_the_smaller_cell": true}, {"hop": 5, "between": ["A", "A"], "largest_moves": "F by 0.5 Å, F by 0.5 Å, F by 0.5 Å and F by 0.5 Å", "r2SCAN_energies_along_it_eV": [0.0, 0.0, 0.0, 0.0, 0.0]}], "a_sequence_of_hops_that_repeats": [1, 2, 3, 4, 3, 5], "at_the_highest_saddle": "Nearest to the guest are 6 F at 1.65 to 1.74 Å."}, "r2SCAN_as_relaxed_by_sites_in_the_supercell_eV": {"81": 2.35, "324": 1.82, "81, for the larger cell's form and saddle": 2.31}, "structures": {"about": "The cells are the host's r²SCAN ones. The atoms are those within 4.5 Å of the guest, in Å from it, as r²SCAN relaxed them. The saddle needn't lie beside the lowest form.", "space_group": "Fm-3m (225)", "conventional_cell_ang": [[5.439, 0.0, 0.0], [0.0, 5.439, 0.0], [0.0, 0.0, 5.439]], "supercell_ang": [[0.0, 0.0, 16.316], [16.316, 0.0, 0.0], [0.0, 16.316, 0.0]], "lowest_form": ["Si 0.00 0.00 0.00", "F 1.24 -0.80 0.80", "F 0.12 -1.18 -1.20", "F 0.12 1.20 1.18", "F -1.10 -0.91 0.91", "F 1.03 0.95 -0.95", "F -1.28 0.80 -0.80", "Ca -3.18 -0.15 0.15", "F -2.48 1.41 1.62", "F -2.48 -1.62 -1.41", "Ca 2.14 2.77 0.09", "Ca 2.14 -0.09 -2.78", "Ca 2.14 -2.93 0.11", "Ca 2.14 -0.11 2.93", "F 3.19 -1.46 -1.28", "F 3.19 1.28 1.46", "F 3.45 1.31 -1.31", "Ca -0.74 2.73 -2.73", "Ca -0.83 -2.89 -2.70", "Ca -0.83 2.70 2.89", "F 3.46 -1.51 1.51", "F 0.63 3.85 -1.28", "F 0.63 1.28 -3.85", "F 0.63 -1.46 -3.89", "F 0.63 3.90 1.46", "Ca -0.82 -2.92 2.92", "F 0.61 -1.47 3.94", "F 0.61 -3.94 1.47", "F 0.62 1.26 4.02", "F 0.62 -4.03 -1.26", "F -3.66 -1.65 1.65", "F -4.06 1.28 -1.28"], "highest_saddle": ["Si 0.00 0.00 0.00", "F 1.60 -0.38 0.16", "F -0.06 -0.66 -1.52", "F -1.61 0.41 -0.01", "F 0.41 1.49 -0.65", "F -0.32 -1.55 0.65", "F 0.10 0.67 1.60", "Ca -1.68 -0.77 2.18", "F -2.45 -1.80 -1.00", "Ca 2.11 -0.18 -2.41", "Ca 2.06 2.77 0.48", "F 0.25 -1.45 3.27", "F -2.46 1.27 2.29", "F 3.24 1.28 -0.92", "Ca 2.05 -2.96 0.54", "Ca -0.76 2.73 -2.30", "F 0.60 1.25 -3.48", "F 3.28 -1.63 -0.95", "Ca -0.92 -2.91 -2.28", "Ca 2.02 -0.08 3.27", "F 3.11 1.29 1.87", "F 0.63 -1.56 -3.66", "F 3.23 -1.52 1.93", "F -2.16 1.21 -3.24", "F 0.53 -3.97 -0.80", "F 0.58 4.02 -0.83", "F 0.51 3.69 1.92", "Ca -3.61 -0.28 -2.19", "F -2.16 3.63 -0.73", "F -3.79 -1.29 1.87", "Ca -0.96 2.70 3.41", "F -2.18 -1.50 -3.64"]}, "notes_on_the_results": {"doubts": ["8 of the search's elastic bands or relaxations gave no result, which could hide a lower path.", "r²SCAN's barrier changed by -0.53 eV from the smaller supercell to the larger, so it may not be converged in the cell's size.", "Not every hop of the path was converged in the final supercell.", "The lowest form's or the saddle's largest moves, in the smaller cell and then in HSE06, add up to over 0.8 Å, so HSE06's value is less sure."]}, "warnings_in_any_run_including_those_set_aside": {"cutoff_below_recommended": "The cutoff of 420 eV is below the recommended 500 eV.", "lost_moment": "An atom or the cell lost its initial magnetic moment.", "changed_spin": "The magnetic moment of an atom or the cell changed by 0.1 Bohr magnetons between two SCF runs.", "neb_end_point": "The first end point is at least 0.502 eV higher than another geometry on the same side of the energy maximum, so the barrier from this end point is underestimated.", "barrier_in_doubt": "The path is highest at an end point, so it has no barrier, to the accuracy of force_tolerance."}, "run_times": ["a first look at one charge, with several r²SCAN relaxations side by side, in our DFT code (82 atoms): 343 s on 16 vCPUs (AMD EPYC).", "a stretch of the search, which is many r²SCAN relaxations and elastic bands, in our DFT code, 8 runs (82 to 325 atoms): 4,651 to 6,789 s each on 16 vCPUs (AMD EPYC).", "r²SCAN single point, in our DFT code, 2 runs (82 atoms): 21 to 26 s each on 16 vCPUs (AMD EPYC).", "r²SCAN single point, at the higher cutoff and on the finer mesh, in our DFT code, 2 runs (325 atoms): 162 to 170 s each on 16 vCPUs (AMD EPYC).", "relaxations in r²SCAN and then in HSE06, in our DFT code (82 atoms): 79 s on 16 vCPUs (AMD EPYC).", "elastic bands in r²SCAN and then in HSE06, with their ends' relaxations, in our DFT code (82 atoms): 453 s on 16 vCPUs (AMD EPYC).", "HSE06 single point, in our DFT code (82 atoms): 47 s on 16 vCPUs (AMD EPYC).", "r²SCAN single points that test a closed shell against spin-polarised states, in our DFT code, 3 runs (82 to 325 atoms): 53 to 458 s each on 16 vCPUs (AMD EPYC)."]}